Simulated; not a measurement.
{"formula": "Pt(NO3)2", "space_group": "P2_1/c", "property": "lattice thermal conductivity", "of": {"temperature_K": 300}, "method": {"name": "the phonons' Boltzmann equation with three-phonon, four-phonon and isotope scattering, and wave-like tunnelling between branches, on forces from r²SCAN+rVV10", "program": "The DFT code, and phono3py 4.13, with our own scripts for the force constants, the four-phonon rates and the isotopes' scattering", "known_error": "In our test of r²SCAN+rVV10 near 300 K on 14 crystals of layers or chains, and none of molecules, it was typically a factor of 1.4 from the measured value, and mostly too high. Our first tests had four-phonon rates from the quartic constants alone. With this record's method, on r²SCAN's or r²SCAN+rVV10's forces from the DFT code, 68 crystals' conductivities near 300 K lay a median of 12% above their measured values, and missed them by a factor of 1.3 on average. Most of those have no molecular ion."}, "notes": ["The crystal is taken as perfectly ordered, and any mixing of its elements on one kind of site, as in a solid solution, would usually lower the conductivity, and greatly if their masses differ widely.", "The conductivity is a mean over directions, for the perfect lattice as it is at 0 K, whether or not that survives to this temperature.", "The force constants were fitted to the forces in 78 randomly displaced supercells, with Born charges found by perturbation theory with r²SCAN.", "Across weak bonds the value is the least sure: in three layered crystals, other random supercells moved it by 11 to 24%, and the ratio of the best direction to the worst by up to 37%.", "The strongest bonds set the cubic forces' share, which says little of a loosely held atom.", "The carriers' medians are weighted by the heat that each mode carries, and that of the free path needn't be the product of the other two. These medians follow whichever modes still carry the heat, so more scattering can raise them.", "The carriers' speed along a direction is only its part that way, and the figures that name no direction are of the mean.", "Branches are counted from the lowest at each wavevector.", "The phonons' mesh has 405 wavevectors, and a listed mode's share of the heat is that of all its equivalent wavevectors together. The modes nearest Γ also stand for the longer waves that the mesh misses, so their shares, and those of the lowest frequencies, depend on the mesh.", "Tunnelling between branches is in the conductivity, and is left out of the shares of the heat and of the medians.", "An element's sites are numbered in the order in which the structure lists them.", "Wavevectors q are in the reciprocal axes of the conventional cell.", "The values leave out spin–orbit coupling.", "The remaining notes are on the crystal's structure and ground state.", "In our tests on compounds of Rh, Ir, Pd, Pt or Au with oxygen or a halogen, the gap in r²SCAN+rVV10 was typically 30 to 50% narrower than HSE06's, which may itself be too wide.", "With spin–orbit coupling a gap in r²SCAN+rVV10 is usually too narrow, so it needn't be nearer the real one than the gap without."], "caution": "The crystal's structure or ground state is in some doubt; see the notes after the results.", "structure": {"cell": {"a": 4.717, "b": 5.834, "c": 8.16, "beta": 107.43}, "sites": [["Pt", "2a", 0, 0, 0], ["N", "4e", 0.2938, 0.183, 0.3277], ["O", "4e", 0.038, 0.1906, 0.2107], ["O", "4e", 0.3242, 0.1911, 0.9606], ["O", "4e", 0.4989, 0.0682, 0.3169]], "relaxed_in": "r²SCAN+rVV10", "starting_structure": "a guess, made by putting other elements into another crystal's structure, and relaxing or resizing it with learned potentials"}, "values": {"conductivity_W_per_m_K": 4.1, "conductivity_by_axis_W_per_m_K": {"a": 2.1, "b": 4.3, "c": 6.5}, "principal_conductivities_W_per_m_K": [1.6, 4.3, 6.5], "isotopically_pure_conductivity_W_per_m_K": 4.1, "conductivity_in_100_nm_grains_W_per_m_K": 3.0, "conductivity_by_axis_within_one_100_nm_grain_W_per_m_K": {"a": 1.6, "b": 3.1, "c": 4.7}, "frequency_below_which_heat_is_carried_in_100_nm_grains_cm-1": {"50%": 53, "90%": 123}, "percent_of_heat_by_the_lowest_three_branches_in_100_nm_grains": 59, "lattice_thermal_diffusivity_mm2_per_s": 2.0, "isochoric_heat_capacity_MJ_per_m3_K": 2.1, "heat_carriers": {"median_free_path_nm": 26, "median_speed_km_per_s": 2.1, "median_lifetime_ps": 11, "percent_of_heat_capacity_that_carries_half_the_heat": 1.9}, "heat_carriers_along_the_best_direction": {"median_speed_km_per_s": 2.0, "median_lifetime_ps": 11, "percent_of_heat_capacity_that_carries_half_the_heat": 1.3}, "heat_carriers_along_the_worst_direction": {"median_speed_km_per_s": 1.0, "median_lifetime_ps": 13, "percent_of_heat_capacity_that_carries_half_the_heat": 0.8}, "frequency_below_which_heat_is_carried_cm-1": {"50%": 46, "90%": 112}, "percent_of_heat_by_frequency_cm-1": {"0 to 20": 11, "20 to 40": 31, "40 to 60": 23, "60 to 80": 13, "80 to 100": 9, "100 to 120": 6, "120 to 140": 2, "140 to 160": 2, "over 160": 4}, "percent_of_heat_by_branch": {"1": 21, "2": 24, "3": 22, "4": 11, "5": 9, "6": 3, "7 to 54": 11}, "modes_that_carry_the_most_heat": [{"branch": 3, "at": "q = (1/9, 0, −1/5)", "equivalent_wavevectors": 2, "frequency_cm-1": 39, "speed_km_per_s": 4.4, "lifetime_ps": 24, "percent_of_heat": 2.2}, {"branch": 3, "at": "q = (0, 1/9, 0)", "equivalent_wavevectors": 2, "frequency_cm-1": 21, "speed_km_per_s": 3.2, "lifetime_ps": 59, "percent_of_heat": 2.1}, {"branch": 3, "at": "q = (0, 0, 1/5)", "equivalent_wavevectors": 2, "frequency_cm-1": 38, "speed_km_per_s": 4.5, "lifetime_ps": 19, "percent_of_heat": 2.0}, {"branch": 3, "at": "q = (1/9, 1/9, −1/5)", "equivalent_wavevectors": 4, "frequency_cm-1": 48, "speed_km_per_s": 4.2, "lifetime_ps": 14, "percent_of_heat": 1.8}, {"branch": 1, "at": "q = (1/9, 1/9, −1/5)", "equivalent_wavevectors": 4, "frequency_cm-1": 20, "speed_km_per_s": 2.2, "lifetime_ps": 44, "percent_of_heat": 1.8}, {"branch": 3, "at": "q = (0, 1/9, 1/5)", "equivalent_wavevectors": 4, "frequency_cm-1": 49, "speed_km_per_s": 3.9, "lifetime_ps": 14, "percent_of_heat": 1.7}, {"branch": 2, "at": "q = (0, 1/9, 1/5)", "equivalent_wavevectors": 4, "frequency_cm-1": 18, "speed_km_per_s": 2.0, "lifetime_ps": 53, "percent_of_heat": 1.7}, {"branch": 3, "at": "q = (1/9, 1/9, 0)", "equivalent_wavevectors": 4, "frequency_cm-1": 31, "speed_km_per_s": 3.1, "lifetime_ps": 23, "percent_of_heat": 1.7}], "heat_capacity_weighted_anharmonic_linewidth_percent_of_frequency": 1.5, "cubic_forces_at_classical_thermal_displacements_percent_of_harmonic": 12, "four_phonon_percent_of_heat_carrying_phonons_scattering": 8, "tunnelling_percent_of_conductivity": 3}, "ground_state": {"method": "r²SCAN+rVV10", "program": "dft", "energy_above_hull_meV_per_atom": 80, "magnetic_order": "none"}, "notes_on_the_results": {"notes": ["The isotopes' scattering is by Tamura's formula, with each atom's density of modes from our own sum over 18,518 wavevectors, in place of phono3py's widths.", "The four-phonon rates are our own sum of the golden rule. Beside the quartic constants, their amplitude has the cubic ones in second order, which cancel much of the quartic term where stiff bonds swing.", "Resonances, which the three-phonon rates already count, are subtracted from the four-phonon ones, and a rate that then falls below zero is set to zero.", "The direction of the lowest principal value lies 1° from the normal to b and c.", "The conductivity would be 9% higher without four-phonon scattering, and 2% lower in the relaxation-time approximation.", "Our own correction for the longest sound waves, which phono3py's mesh samples poorly, gives 11% of the conductivity.", "The grains' walls are taken to scatter every phonon. The conductivity in grains includes 0.14 W/(m K) of tunnelling, which was calculated again with the walls' scattering added to the modes' widths. The values by axis within one grain include tunnelling.", "Tunnelling isn't calculated again for the mean values without four-phonon scattering and with one isotope of each element, but is held at 0.13 W/(m K).", "By the fitted force constants, the lowest optical mode at Γ is 71 cm⁻¹, moving the atoms mostly along a, with 75% of its kinetic energy on Pt and 24% on O (14% on O3); and the lowest mode of the waves that double the cell, at q = (0, 0, 1/2), is 34 cm⁻¹, moving the atoms mostly along a, with 59% of its kinetic energy on Pt and 32% on O (13% on O3 and 10% on O2). Under 40 cm⁻¹ the fit can be off by tens of cm⁻¹, and can hide a weak instability. A mode can be low because its atoms are heavy, so these shares needn't show which atom is held most loosely.", "A separate calculation of its harmonic spectrum, by frozen waves, found no imaginary mode at its own wavevectors.", "The remaining notes are on the crystal's structure and ground state.", "Learned potentials relaxed some other structures of this formula and put them higher, and DFT didn't calculate them, so one may still be lower."]}, "run_times": {"this_property": ["Drawing of randomly displaced supercells: 3 s on 4 vCPUs (AMD EPYC).", "r²SCAN+rVV10 single point, 82 runs: from 6 s (72 atoms, 4 k-points) to 35 s (90 atoms, 9 k-points) on 16 vCPUs (Intel Xeon), summing to 20 min.", "r²SCAN DFPT permittivity and Born charges with their ground state (18 atoms, 72 k-points, further k-points of its own for the field's response): 21 s on 16 vCPUs (Intel Xeon).", "phono3py and our own script, phonon Boltzmann transport with three-phonon scattering and randomly sampled four-phonon processes, after a fit of force constants to given forces (18 atoms, 405 three-phonon q-points): 17 min on 16 vCPUs (AMD EPYC).", "Together these used 10 vCPU-hours."]}}